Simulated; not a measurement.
{"formula": "Ba4Ga2O7", "space_group": "P2_1/c", "property": "point defect", "of": {"defect": "O vacancy", "site": ["O", "4e", 0.0064, 0.6559, 0.1816]}, "method": {"name": "r²SCAN supercell at one k-point, searched from several starting structures in PBEsol, corrected for its size, and set against HSE06's band edges", "program": "VASP 6.6.1, with our DFT code for the band edges and the permittivity, and pydefect 0.10.1 for the correction", "known_error": "Seven anion vacancies' levels were 0.6 eV from measured ones on average; formation energies were 0.5 eV off for Schottky and Frenkel pairs, nearly all in halides, and a like calculation of neutral oxygen vacancies was 0.8 eV off."}, "notes": ["The remaining notes are on the crystal's structure and ground state.", "The gap in r²SCAN is typically 20 to 30% too narrow, by our tests."], "caution": "Some of these results are doubtful; see the notes after them.", "values": {"host_band_gap_eV": 5.04, "stable_charges": [2, 0], "further_charges_may_be_stable": true, "transition_levels": [{"charges": "+2/0", "above_valence_band_eV": 3.11, "below_conduction_band_eV": 1.93}], "formation_energy_with_fermi_level_at_valence_band_top_eV": {"+2": -5.29, "+1": -1.86, "0": 0.93}, "formation_energy_with_fermi_level_in_mid_gap_eV": -0.25, "growth_for_these_energies": {"favours_the_defect": "most", "chemical_potentials_from_elements_at_0_K_eV": {"O": -3.99}, "in_equilibrium_with": ["solid BaO from the Materials Project", "solid BaGa₄ from the Materials Project"]}, "opposite_growth": {"chemical_potentials_from_elements_at_0_K_eV": {"O": -1.1}, "in_equilibrium_with": ["O₂ gas at 1000 K and 1 bar"], "adds_to_formation_energy_eV": 2.89}, "capture_of_a_carrier": {"charge_before": 0, "captures": "hole", "zero_phonon_line_eV": 2.79, "relaxation_energy_eV": 1.2, "mean_phonon_energy_meV": 43, "huang_rhys_factor": 27.6, "classical_barrier_to_nonradiative_capture_eV": 0.53, "emission_peak_if_radiative_eV": 1.59, "emission_width_at_300_K_eV": 0.65}}, "structure": {"cell": {"a": 17.72, "b": 10.683, "c": 7.293, "beta": 98.77}, "sites": [["Ba", "4e", 0.0773, 0.0841, 0.6754], ["Ba", "4e", 0.0964, 0.7144, 0.5066], ["Ba", "4e", 0.2452, 0.2142, 0.9566], ["Ba", "4e", 0.2503, 0.5452, 0.7945], ["Ba", "4e", 0.4043, 0.7365, 0.5486], ["Ba", "4e", 0.4194, 0.1044, 0.6696], ["Ga", "4e", 0.0661, 0.0737, 0.2036], ["Ga", "4e", 0.2652, 0.5599, 0.299], ["Ga", "4e", 0.4106, 0.071, 0.187], ["O", "2a", 0, 0, 0], ["O", "4e", 0.0064, 0.6559, 0.1816], ["O", "4e", 0.1001, 0.5682, 0.8381], ["O", "4e", 0.1418, 0.1848, 0.1793], ["O", "4e", 0.1827, 0.5344, 0.4186], ["O", "4e", 0.2609, 0.0613, 0.6176], ["O", "4e", 0.2842, 0.7196, 0.2319], ["O", "4e", 0.3445, 0.1773, 0.2837], ["O", "4e", 0.3524, 0.0023, 0.9682], ["O", "4e", 0.4254, 0.5638, 0.8481], ["O", "4e", 0.4946, 0.1603, 0.1497]], "relaxed_in": "r²SCAN", "starting_structure": "a measured one from the Crystallography Open Database"}, "ground_state": {"method": "r²SCAN", "program": "our DFT code", "energy_above_hull_meV_per_atom": 0, "magnetic_order": "none"}, "notes_on_the_results": {"notes": ["Charges from +2 to 0 were calculated, in a supercell of 156 atoms whose images lie 12.9 Å apart. There, at one mean-value k-point, away from Γ, VASP relaxed seven defect structures with PBEsol, and then, with r²SCAN, the best at each charge that the defect held. A relaxation stops, often at its first step in the second functional, once it is predicted to gain under 4 meV more in the first or 8 meV in the second, and that gain is counted. One that runs out of steps may have up to 50 meV left. The size correction (after Kumagai and Oba) uses a static permittivity taken as 22 to 23 by axis. In our DFT code's perturbation theory with r²SCAN a polar vibration is too near zero in frequency to fix the permittivity, and that vibration is taken as real and very soft. Of three sites it is on the one that is lowest at a charge of +2, by 1.04 and 1.41 eV in PBEsol. Its other charges were started only there, and on another site its levels may differ. Of the eleven sites that O has, only three were calculated.", "Aligned by the mean electrostatic potential, HSE06's valence-band top lies 0.75 eV below r²SCAN's, and its conduction-band bottom 0.23 eV above r²SCAN's, whose gap is 4.07 eV with the supercell's settings. Unless it is said below, a deep level stays put while those edges move, so its depth changes by that edge's shift.", "The level (+2/0) takes more than one electron at once (negative U), and there the charge +1 lies 0.32 eV higher.", "At a charge of +2, its nearest Ga (at first 1.86 Å away) moves about 0.8 Å outwards. At a charge of 0, its nearest Ga (at first 1.86 Å away) moves about 0.4 Å inwards.", "At a charge of 0 the defect can capture a hole from the valence-band top, which frees 2.79 eV. The atoms then move, by 4.8 amu^½ Å in mass-weighted distance, and give 1.20 eV to phonons, so the emission peaks at 1.59 eV. Of that relaxation, 0.29 eV is the correction for the cell's size, mostly for the ions' polarisation beyond it. The motion and its forces are only those within the cell. By the forces that set off that motion, the phonons' mean energy is 43 meV, and so the Huang–Rhys factor is 28. That makes the band 0.54 eV wide at half its height in the cold, and 0.65 eV at 300 K. The two states' parabolas cross 0.53 eV up, which is the classical barrier to capture without light. Any error in HSE06's gap passes into these energies. This capture is at the level (+1/0), 2.79 eV above the valence-band top and 2.25 eV below the conduction-band bottom. That isn't among the levels above, since the state at a charge of +1 misses being stable by 0.32 eV where it comes nearest. In that state, with one unpaired electron and 54% of the atoms' spin on one Ga and one O, its nearest Ga (at first 1.86 Å away) moves about 0.1 Å inwards. Stiff modes rule the phonons' mean energy, so the Huang–Rhys factor is a lower bound. The hole is taken from its band's edge, though by this method it first traps itself in this crystal, by 0.75 eV, which would lower the zero-phonon line by as much. In our tests in GaN, this method's emission peaks were 0.15 to 0.9 eV too low.", "No run was made at a negative charge, since the search stops where PBEsol shows no level of the defect's own for more electrons, so such a state isn't ruled out.", "O₂ is taken as no richer than at 1000 K and 1 bar, and all else is at 0 K. With the Fermi level less than 2.65 eV above the valence-band top its energy is below zero, so it would form until it had pushed the Fermi level back.", "HSE06 often makes so wide a gap too narrow, by a few tenths of an eV or, in the widest, by over 2 eV, so levels may lie further from one edge or both than is given, and one just inside the true gap may be missed. The edges' error also passes into the formation energies of charged states, and of those with a shallow or localised carrier."]}, "run_times": {"this_property": ["Our DFT code, r²SCAN single point (78 atoms, 12 k-points): 63 s on 4 vCPUs (Intel Xeon 6975P-C).", "Our DFT code, HSE06 single point with band energies (78 atoms, 4 k-points, bands at 1 k-point): 11 min on 32 vCPUs (AMD EPYC).", "Our DFT code, r²SCAN single point with band energies (78 atoms, 16 k-points, bands at 4 k-points): 1.9 min on 16 vCPUs (Intel Xeon).", "Our DFT code, r²SCAN DFPT Γ-point phonons, permittivity and Born charges with their ground state (78 atoms, 12 k-points, further k-points of its own for the field's response): 18 min on 16 vCPUs (AMD EPYC).", "pydefect, finite-size charge corrections, 10 runs: 2 to 3 s each on 4 vCPUs (AMD EPYC), summing to 28 s.", "Its runs, timed or not, include those on the perfect crystal, and any on an element, but not those behind its hull of competing phases."]}}